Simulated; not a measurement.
{"formula": "BaAl(BO3)F2", "space_group": "P-62c", "property": "point defect", "of": {"defect": "K on Ba's site"}, "method": {"name": "r²SCAN supercell at one k-point, searched from several starting structures in PBEsol, corrected for its size, and set against HSE06's band edges", "program": "VASP 6.6.1, with our DFT code for the band edges and the permittivity, and pydefect 0.10.1 for the correction", "known_error": "Twenty-four acceptors' levels were 0.26 eV from measured ones on average, and mostly too deep, and localised holes were up to 0.8 eV too deep; formation energies were 0.5 eV off for Schottky and Frenkel pairs, nearly all in halides, and a like calculation of neutral oxygen vacancies was 0.8 eV off."}, "notes": ["Charges from +1 to −1 were calculated, in a supercell of 64 atoms whose images lie 9.8 Å apart. There, at one mean-value k-point, away from Γ, VASP relaxed eight defect structures with PBEsol, and then, with r²SCAN, the best at each charge that the defect held. A relaxation stops, often at its first step in the second functional, once it is predicted to gain under 4 meV more in the first or 8 meV in the second, and that gain is counted. One that runs out of steps may have up to 50 meV left. The size correction (after Kumagai and Oba) uses a static permittivity of 8.7 to 9.3 by axis.", "The remaining notes are on the crystal's structure and ground state.", "The gap in r²SCAN is typically 20 to 30% too narrow, by our tests."], "caution": "Some of these results are doubtful; see the notes after them.", "values": {"host_band_gap_eV": 8.3, "stable_charges": [0, -1], "further_charges_may_be_stable": true, "transition_levels": [{"charges": "0/-1", "above_valence_band_eV": 1.73, "below_conduction_band_eV": 6.58, "kind": "hole localised at the defect"}], "formation_energy_with_fermi_level_at_valence_band_top_eV": {"0": 1.94, "-1": 3.67}, "formation_energy_with_fermi_level_in_mid_gap_eV": -0.48, "growth_for_these_energies": {"favours_the_defect": "most", "chemical_potentials_from_elements_at_0_K_eV": {"K": -2.97, "Ba": -6.44}, "in_equilibrium_with": ["O₂ gas at 1000 K and 1 bar", "solid Al₆(BO₃)₅F₃ from the Materials Project", "solid K₃AlF₆ from the Materials Project", "solid K₂B₄O₇ from the Materials Project", "solid K₅B₁₉O₃₁ from the Materials Project"]}, "unpaired_electrons": {"0": 1, "-1": 0}, "capture_of_a_carrier": {"charge_before": 0, "captures": "electron", "zero_phonon_line_eV": 6.58, "relaxation_energy_eV": 1.62, "mean_phonon_energy_meV": 90, "huang_rhys_factor": 18.0, "classical_barrier_to_nonradiative_capture_eV": 3.79, "emission_peak_if_radiative_eV": 4.96, "emission_width_at_300_K_eV": 0.93}}, "structure": {"cell": {"a": 4.887, "c": 9.373}, "sites": [["Ba", "2a", 0, 0, 0], ["Al", "2c", "1/3", "2/3", 0.25], ["B", "2d", "2/3", "1/3", 0.25], ["O", "6h", 0.3829, 0.0555, 0.25], ["F", "4f", "1/3", "2/3", 0.0538]], "relaxed_in": "r²SCAN", "starting_structure": "a measured one from the Crystallography Open Database"}, "ground_state": {"method": "r²SCAN", "program": "our DFT code", "energy_above_hull_meV_per_atom": 0, "magnetic_order": "none"}, "notes_on_the_results": {"notes": ["Aligned by the mean electrostatic potential, HSE06's valence-band top lies 0.91 eV below r²SCAN's, and its conduction-band bottom 0.21 eV above r²SCAN's, whose gap is 7.18 eV with the supercell's settings. Unless it is said below, a deep level stays put while those edges move, so its depth changes by that edge's shift.", "At the level (0/−1) the hole is localised on a single O (one with 1 Al, 1 B, 1 Ba and 1 K neighbours). Its energy is taken from the orbital that it empties, in the distorted cell with that orbital filled, since r²SCAN would spread it out, and moves with the valence-band top from r²SCAN to HSE06. It isn't known whether the defect can turn positive, since no starting structure put a second hole into the first one's distortion.", "At a charge of −1, it has 6 F at 2.94 Å and 6 O at 2.97 Å, where Ba had 6 F at 2.87 Å and 6 O at 2.93 Å. At a charge of 0 the defect has the localised hole. 73% of its orbital is on one O, with 9% on another O and 8% on one F nearby. The first O's bond to B, of 1.36 Å, lengthens by 0.07 Å, its bond to Al, of 1.77 Å, lengthens by 0.12 Å, its bond to Ba, of 2.88 Å, lengthens by 0.04 Å, and its bond to K, of 2.97 Å, lengthens by 0.30 Å.", "At a charge of 0 the defect can capture an electron from the conduction-band bottom, which frees 6.58 eV. The atoms then move, by 3.1 amu^½ Å in mass-weighted distance, and give 1.62 eV to phonons, so the emission peaks at 4.96 eV. Of that relaxation, 0.53 eV is the correction for the cell's size, mostly for the ions' polarisation beyond it. The motion and its forces are only those within the cell. By the forces that set off that motion, the phonons' mean energy is 90 meV, and so the Huang–Rhys factor is 18. That makes the band 0.90 eV wide at half its height in the cold, and 0.93 eV at 300 K. The two states' parabolas cross 3.8 eV up, which is the classical barrier to capture without light. Any error in HSE06's gap passes into these energies. Stiff modes rule the phonons' mean energy, so the Huang–Rhys factor is a lower bound. The electron is taken from its band's edge, though by this method it first traps itself in this crystal, by 1.10 eV, which would lower the zero-phonon line by as much. In our tests in GaN, this method's emission peaks were 0.15 to 0.9 eV too low.", "By this method a hole also traps itself in the perfect crystal, by 1.19 eV, so no more than the rest of its depth binds it to the defect.", "F₂ and O₂ are taken as no richer than at 1000 K and 1 bar, and all else is at 0 K. With the Fermi level less than 4.64 eV below the conduction-band bottom its energy is below zero, so it would form until it had pushed the Fermi level back.", "Only the nearest neighbours are listed, so longer bonds may be left out. HSE06 often makes so wide a gap too narrow, by a few tenths of an eV or, in the widest, by over 2 eV, so levels may lie further from one edge or both than is given, and one just inside the true gap may be missed. The edges' error also passes into the formation energies of charged states, and of those with a shallow or localised carrier.", "The remaining notes are on the crystal's structure and ground state.", "The crystal's relaxation began in space group P-6 with 16 atoms in the primitive cell, and ended within 0.03 Å of the higher symmetry of space group P-62c."]}, "run_times": {"this_property": ["Our DFT code, r²SCAN single point (16 atoms, 75 k-points): 14 s on 4 vCPUs (AMD EPYC).", "Our DFT code, HSE06 single point with band energies (16 atoms, 32 k-points, bands at 2 k-points): 30 s on 16 vCPUs (AMD EPYC).", "Our DFT code, r²SCAN single point with band energies (16 atoms, 108 k-points, bands at 4 k-points): 13 s on 4 vCPUs (AMD EPYC).", "Our DFT code, r²SCAN DFPT Γ-point phonons, permittivity and Born charges with their ground state (16 atoms, 75 k-points, further k-points of its own for the field's response): 26 s on 16 vCPUs (AMD EPYC).", "pydefect, finite-size charge corrections, 14 runs: 2 to 4 s each on 4 vCPUs (AMD EPYC), summing to 43 s.", "Its runs, timed or not, include those on the perfect crystal, and any on an element, but not those behind its hull of competing phases."]}}